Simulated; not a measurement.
{"formula": "NiAu2GeO4", "space_group": "P2/m", "property": "lattice thermal conductivity", "of": {"temperature_K": 600}, "method": {"name": "the phonons' Boltzmann equation with three-phonon, four-phonon and isotope scattering but none by spins, and wave-like tunnelling between branches, on forces from r²SCAN+U", "program": "The DFT code, phono3py 4.13 and FourPhonon 1.3, with our own scripts for the force constants", "known_error": "In our test of r²SCAN near 300 K on 44 crystals that are bonded in three dimensions, it lay typically 13% above single crystals' measured values and 50% above polycrystals', and one in ten was off by a factor of 2. None of those was a metal or a magnet, or held hydrogen."}, "notes": ["The crystal is taken as perfectly ordered, and any mixing of its elements on one kind of site, as in a solid solution, would usually lower the conductivity, and greatly if their masses differ widely.", "The conductivity is a mean over directions, for the perfect lattice as it is at 0 K, whether or not that survives to this temperature.", "The force constants were fitted to the forces in 86 randomly displaced supercells, without the long-range forces of Born charges, for which the crystal's gap in r²SCAN+U is too narrow.", "The forces are those of the antiferromagnetic state that was calculated, at 0 K. Heat that the spins carry is left out, and so is their scattering of phonons. That scattering would lower the lattice's part, above all where the spins are disordered. In our test at 300 K, MnF₂, MnO and MnTe, and NiO and Fe₂O₃ with a U, came out at 0.7 to 1.4 times their measured conductivities, but Cr₂O₃ at 3.4 times.", "The strongest bonds set the cubic forces' share, which says little of a loosely held atom.", "The carriers' medians are weighted by the heat that each mode carries, and that of the free path needn't be the product of the other two. These medians follow whichever modes still carry the heat, so more scattering can raise them.", "Branches are counted from the lowest at each wavevector.", "The phonons' mesh has 1,377 wavevectors, and a listed mode's share of the heat is that of all its equivalent wavevectors together. The modes nearest Γ also stand for the longer waves that the mesh misses, so their shares, and those of the lowest frequencies, depend on the mesh. The four-phonon rates are sampled at random, so the lifetime and share of a mode that is scattered mostly that way can be far off.", "Tunnelling between branches is in the conductivity, and is left out of the shares of the heat and of the medians.", "An element's sites are numbered in the order in which the structure lists them.", "The heat capacity and the diffusivity too are the vibrations' alone.", "Wavevectors q are in the reciprocal axes of the conventional cell.", "The values leave out spin–orbit coupling.", "The remaining notes are on the crystal's structure and ground state.", "The ground state's two gaps alone don't show whether spin–orbit coupling has inverted the bands.", "In our tests on oxides of divalent Mn or Ni, the gap in r²SCAN with a U was mostly too narrow, by up to 1.8 eV.", "r²SCAN+U can choose the wrong magnetic order, or give one to a crystal that really has none."], "values": {"conductivity_W_per_m_K": 8.3, "conductivity_by_axis_W_per_m_K": {"a": 6.6, "b": 8.1, "c": 9.7}, "principal_conductivities_W_per_m_K": [6.6, 8.1, 10], "isotopically_pure_conductivity_W_per_m_K": 8.3, "conductivity_in_100_nm_grains_W_per_m_K": 5.8, "conductivity_by_axis_within_one_100_nm_grain_W_per_m_K": {"a": 5.5, "b": 6.5, "c": 5.5}, "frequency_below_which_heat_is_carried_in_100_nm_grains_cm-1": {"50%": 91, "90%": 272}, "percent_of_heat_by_the_lowest_three_branches_in_100_nm_grains": 44, "lattice_thermal_diffusivity_mm2_per_s": 2.5, "isochoric_heat_capacity_MJ_per_m3_K": 3.25, "heat_carriers": {"median_free_path_nm": 24, "median_speed_km_per_s": 2.8, "median_lifetime_ps": 9.8, "percent_of_heat_capacity_that_carries_half_the_heat": 1.6}, "frequency_below_which_heat_is_carried_cm-1": {"50%": 68, "90%": 239}, "percent_of_heat_by_frequency_cm-1": {"0 to 50": 37, "50 to 100": 30, "100 to 150": 12, "150 to 200": 7, "200 to 250": 5, "250 to 300": 4, "over 300": 5}, "percent_of_heat_by_branch": {"1": 24, "2": 17, "3": 17, "4": 8, "5": 4, "6": 3, "7 to 24": 28}, "modes_that_carry_the_most_heat": [{"branch": 1, "at": "q = (1/9, 1/17, 0)", "equivalent_wavevectors": 4, "frequency_cm-1": 20, "speed_km_per_s": 3.7, "lifetime_ps": 96, "percent_of_heat": 3.5}, {"branch": 1, "at": "q = (1/9, 0, 0)", "equivalent_wavevectors": 2, "frequency_cm-1": 17, "speed_km_per_s": 4.3, "lifetime_ps": 110, "percent_of_heat": 3.4}, {"branch": 3, "at": "q = (0, 0, 1/9)", "equivalent_wavevectors": 2, "frequency_cm-1": 40, "speed_km_per_s": 6.6, "lifetime_ps": 56, "percent_of_heat": 3.1}, {"branch": 3, "at": "q = (0, 1/17, 1/9)", "equivalent_wavevectors": 4, "frequency_cm-1": 45, "speed_km_per_s": 5.5, "lifetime_ps": 33, "percent_of_heat": 2.5}, {"branch": 1, "at": "q = (0, 1/17, 0)", "equivalent_wavevectors": 2, "frequency_cm-1": 11, "speed_km_per_s": 1.7, "lifetime_ps": 330, "percent_of_heat": 1.5}, {"branch": 2, "at": "q = (0, 0, 1/9)", "equivalent_wavevectors": 2, "frequency_cm-1": 10, "speed_km_per_s": 1.7, "lifetime_ps": 320, "percent_of_heat": 1.2}, {"branch": 2, "at": "q = (1/9, 0, −1/9)", "equivalent_wavevectors": 2, "frequency_cm-1": 24, "speed_km_per_s": 3.9, "lifetime_ps": 43, "percent_of_heat": 1.0}, {"branch": 3, "at": "q = (1/9, 1/17, 1/9)", "equivalent_wavevectors": 4, "frequency_cm-1": 60, "speed_km_per_s": 5.0, "lifetime_ps": 19, "percent_of_heat": 1.0}], "heat_capacity_weighted_anharmonic_linewidth_percent_of_frequency": 2.7, "cubic_forces_at_classical_thermal_displacements_percent_of_harmonic": 22, "four_phonon_percent_of_heat_carrying_phonons_scattering": 18, "tunnelling_percent_of_conductivity": 4}, "structure": {"cell": {"a": 5.226, "b": 2.977, "c": 6.428, "beta": 107.55}, "sites": [["Ni", "1a", 0, 0, 0], ["Au", "1f", 0, 0.5, 0.5], ["Au", "1g", 0.5, 0, 0.5], ["Ge", "1e", 0.5, 0.5, 0], ["O", "2m", 0.4096, 0, 0.161], ["O", "2n", 0.1369, 0.5, 0.8411]], "relaxed_in": "r²SCAN+U (U = 2.4 eV on Ni)", "starting_structure": "a calculated one, made by putting other elements into a structure from the Materials Project or the Crystallography Open Database and relaxing it with the learned potential PET-OMat"}, "ground_state": {"method": "r²SCAN+U", "program": "dft", "energy_above_hull_meV_per_atom": 22, "magnetic_order": "antiferromagnetic"}, "notes_on_the_results": {"notes": ["The direction of the lowest principal value lies 2° from a.", "The conductivity would be 38% higher without four-phonon scattering, and 2% lower in the relaxation-time approximation. The rise without four-phonon scattering is more than those collisions' share suggests, partly since it rests on modes with little other scattering, which are sampled coarsely.", "Our own correction for the longest sound waves, which phono3py's mesh samples poorly, gives 9% of the conductivity.", "The grains' walls are taken to scatter every phonon. The conductivity in grains includes 0.31 W/(m K) of tunnelling, which was calculated again with the walls' scattering added to the modes' widths. The values by axis within one grain include tunnelling.", "Tunnelling isn't calculated again for the mean values without four-phonon scattering and with one isotope of each element, but is held at 0.31 W/(m K).", "By the fitted force constants, the lowest optical mode at Γ is 75 cm⁻¹, moving the atoms mostly along b, with 100% of its kinetic energy on Au (52% on Au2 and 48% on Au1); and the lowest mode of the waves that double the cell, at q = (0, 0, 1/2), is 51 cm⁻¹, moving the atoms mostly along b, with 40% of its kinetic energy on Ge, 31% on Ni and 29% on O (15% on O2 and 14% on O1). A mode can be low because its atoms are heavy, so these shares needn't show which atom is held most loosely.", "A separate calculation of its harmonic spectrum, by frozen waves, found no imaginary mode at its own wavevectors."]}, "run_times": {"this_property": ["Drawing of randomly displaced supercells: 2 s on 4 vCPUs (AMD EPYC).", "r²SCAN+U single point, 65 runs (spin-polarised): from 81 s (80 atoms, 24 k-points) to 6.0 min (80 atoms, 48 k-points) on 16 vCPUs, summing to 3.2 h.", "r²SCAN+U single point, 15 runs (spin-polarised): from 2.6 min (48 atoms, 36 k-points) to 8.2 min (64 atoms, 3×3×3 k-mesh) on 4 vCPUs, summing to 74 min.", "r²SCAN+U single point, 10 runs (spin-polarised): from 5 s (48 atoms, 36 k-points) to 8 s (80 atoms, 36 k-points) on one H100 GPU, summing to 68 s.", "phono3py and FourPhonon, phonon Boltzmann transport with three-phonon scattering and randomly sampled four-phonon processes, after a fit of force constants to given forces (8 atoms, 1,377 three-phonon q-points): 6.2 min on 16 vCPUs (AMD EPYC).", "Together these used 58 vCPU-hours and 68 s of an H100."]}}